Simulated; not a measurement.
{"formula": "Mn2O(PO4)", "space_group": "P-1", "property": "relaxed structure and formation energy", "method": {"name": "r²SCAN+U (U = 1.7 eV on Mn)", "program": "dft", "known_error": "On oxides and halides with a U in our tests, it missed measured formation enthalpies by 0.03 eV per atom and volumes by 1% on average. Its competing phases and elements may have used any of our builds. Put on one zero, their energies agreed within 0.13 meV per atom in nine of ten, but about one magnetic run in fifty ended in another state."}, "notes": ["A learned potential took the relaxation's first steps, and DFT finished it. No distortion of lower symmetry was looked for, except any that an order of spins or orbitals brings, so the crystal may be unstable against one.", "The hull is built from a list of measured and predicted phases of these elements, in the same method. Most of those were relaxed by a learned potential and then loosely by DFT, which in a few left the potential's cell as it was.", "The energies of the metals with a U, and of O₂, F₂ and Cl₂, each have a shift that is fitted to measured formation enthalpies.", "A label such as Mn1 counts that element's sites, in the structure's order.", "The formation energy is relative to Mn's fitted energy, black P (measured enthalpies usually start from red P or else from white P, which lies higher) and O₂'s fitted energy.", "The relaxed crystal is itself among the listed phases, one from the Materials Project.", "Its gap is called direct or indirect in the zone of the magnetic cell, which is twice as large as the crystal's primitive cell and folds its bands.", "In our tests on oxides, the gap in r²SCAN with a U missed measured ones by 0.5 eV on average, and was about as often too wide as too narrow.", "r²SCAN+U can choose the wrong magnetic order, or give one to a crystal that really has none."], "caution": "Some of these results are doubtful; see the notes after them.", "structure": {"cell": {"a": 5.008, "b": 6.431, "c": 6.83, "alpha": 110.97, "beta": 100.85, "gamma": 104.27}, "sites": [["Mn", "2i", 0.1342, 0.0493, 0.2469], ["Mn", "2i", 0.3383, 0.7409, 0.8775], ["P", "2i", 0.3259, 0.6134, 0.3138], ["O", "2i", 0.0819, 0.3873, 0.2804], ["O", "2i", 0.2012, 0.729, 0.1748], ["O", "2i", 0.2734, 0.0434, 0.9636], ["O", "2i", 0.4237, 0.4529, 0.7607], ["O", "2i", 0.4366, 0.7825, 0.5595]], "relaxed_in": "r²SCAN+U (U = 1.7 eV on Mn)", "before_relaxation": {"source": "a calculated one from the Materials Project", "space_group": "P-1", "cell": {"a": 5.101, "b": 6.5, "c": 6.942, "alpha": 110.07, "beta": 101.51, "gamma": 104.82}, "sites": [["Mn", "2i", 0.1332, 0.0448, 0.2422], ["Mn", "2i", 0.3338, 0.7363, 0.8765], ["P", "2i", 0.3344, 0.6137, 0.3148], ["O", "2i", 0.0905, 0.3866, 0.281], ["O", "2i", 0.2076, 0.7289, 0.1761], ["O", "2i", 0.2726, 0.0423, 0.9627], ["O", "2i", 0.4175, 0.4473, 0.7586], ["O", "2i", 0.4449, 0.78, 0.5578]]}}, "values": {"formation_energy_eV_per_atom": -2.292, "energy_above_hull_meV_per_atom": 33, "band_gap_eV": 1.09, "gap_is_direct": false, "least_direct_gap_eV": 1.24, "density_g_per_cm3": 3.87, "volume_Å3_per_atom": 11.85, "magnetic_order": "antiferromagnetic", "kind_of_order_is_decided_in_this_method": true, "net_moment_μB_per_formula_unit": 0.0, "dimensions_of_bonding": 3, "is_polar": false, "nearest_neighbours_Å": {"P–O": 1.53, "Mn–O": 1.92}, "neighbours": {"Mn1": "5 O (3 at 2.07, 1 at 2.17 and 1 at 2.19 Å) [MnO₅ square pyramid]", "Mn2": "6 O (4 at 1.92 to 1.98 and 2 at 2.28 to 2.40 Å) [MnO₆ octahedron, uneven bonds, angles 79 to 103°]", "P": "4 O (2 at 1.53, 1 at 1.54 and 1 at 1.56 Å)", "O1 and O2": "1 P at 1.53 to 1.56 Å and 2 Mn at 1.98 to 2.28 Å", "O3": "4 Mn at 1.92 to 2.17 Å", "O4": "1 P at 1.54 Å and 1 Mn at 1.93 Å (P–O–Mn 136°)", "O5": "1 P at 1.53 Å and 2 Mn at 2.07 and 2.40 Å"}, "shortest_distances_of_other_pairs_Å": {"Mn–Mn": 2.98}, "lowest_mixture_of_other_formulas": [{"formula": "Mn2P2O7", "space_group": "C2/m", "share_of_atoms": 0.458, "formation_energy_eV_per_atom": -2.459}, {"formula": "Mn7O8(PO4)", "space_group": "I4_1/acd", "share_of_atoms": 0.417, "formation_energy_eV_per_atom": -2.173, "structure_is_by_analogy": true}, {"formula": "MnPO4", "space_group": "P2_1/c", "share_of_atoms": 0.125, "formation_energy_eV_per_atom": -2.34, "structure_is_by_analogy": true}], "energy_above_that_mixture_meV_per_atom": 33}, "notes_on_the_results": {"notes": ["Through its 5 O, Mn1 shares edges with 4 Mn, and corners with 1 Mn (Mn–O–Mn 151°) and 3 P. Through its 6 O, Mn2 shares edges with 4 Mn, and corners with 1 Mn (Mn–O–Mn 151°) and 4 P. Through its 4 O, P shares corners with 7 Mn.", "Another structure of this formula, one from the Materials Project in space group P-1 too but with its atoms arranged differently, lies 32 meV per atom below the crystal. That structure has a formation energy of −2.324 eV per atom and 11.2 Å³ per atom, and is listed with 32 atoms in its primitive cell. On its own mesh of k-points, that structure's gap is 0.7 eV in r²SCAN+U (a full calculation may find another magnetic order, and a gap that differs by about 1 eV).", "Occupations of the d shells' natural orbitals, out of 1 for each spin, with U = 1.7 eV on Mn: Mn1, majority 1.00 × 2, 0.99, 0.98, 0.95 and minority 0.11, 0.08, 0.04, 0.03, 0.02; Mn2, majority 1.00 × 2, 0.99, 0.98, 0.52 and minority 0.22, 0.11, 0.07, 0.06, 0.05.", "The electrons with a U may settle in several states, and this is the lowest that a search found in this cell."]}, "run_times": {"relaxation_and_ground_state": ["The learned potential PET-OMat, first guess at the structure, which DFT may not use (16 atoms): 21 s on 4 vCPUs (AMD EPYC).", "r²SCAN+U single point, 2 runs (16 atoms, 48 k-points, spin-polarised): 15 to 23 s each on 4 vCPUs (Intel Xeon).", "r²SCAN+U single point, 44 runs (spin-polarised): from 6 s (16 atoms, 120 k-points, light settings) to 75 s (16 atoms, 96 k-points, light settings) on 16 vCPUs, summing to 11 min.", "r²SCAN+U search for the lowest filling of the orbitals, 2 runs (spin-polarised, light settings): 19 s (16 atoms, 18 k-points) and 29 s (32 atoms, 8 k-points) on 4 vCPUs (Intel Xeon).", "r²SCAN+U relaxation, 6 runs (spin-polarised): from 11 s (16 atoms, 48 k-points, 6 steps) to 36 s (32 atoms, 32 k-points, 7 steps) on 16 vCPUs, summing to 2.7 min.", "r²SCAN+U single point with band energies, 3 runs (32 atoms, 120 k-points, spin-polarised): from 22 s (bands at 15 k-points) to 80 s (bands at 105 k-points) on 16 vCPUs, summing to 2.1 min.", "Together these used 4.4 vCPU-hours."]}}